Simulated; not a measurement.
{"formula": "Y4NiTe", "space_group": "Pnma", "property": "Bader charges", "method": {"name": "r²SCAN, with Bader's analysis of the density", "program": "our DFT code", "known_error": "In our tests on over 100 crystals, our DFT code's and VASP's mean charges of an element differed by 0.01 e in the median, and by about 0.3 e at most, in perchlorates, where our DFT code's match a calculation with all the electrons."}, "notes": ["Sites are numbered by element in the order of the structure's list, and are given only where an element's atoms differ by 0.05 e or more.", "A Bader charge is not an oxidation state: in a salt it's usually smaller, and in an alloy it also counts how the atoms share the space.", "Our own script averages the atoms' charges, and gives any maximum of the density on a bond between two like atoms of a non-metal or metalloid to those atoms.", "Electrons between the atoms, as in an electride, count as an atom's unless the density has a maximum there.", "The values leave out spin–orbit coupling.", "The remaining notes are on the crystal's structure and ground state.", "r²SCAN can give a metal moments that are too large, or that the real one lacks, and can choose the wrong order."], "values": {"mean_charges_e": {"Y": 1.09, "Ni": -2.56, "Te": -1.79}, "charges_of_unlike_sites_e": {"Y1": 0.92, "Y2": 1.3, "Y3": 1.03, "Y4": 1.1}, "mean_basin_volumes_Å3": {"Y": 21.3, "Ni": 32.4, "Te": 39.9}}, "structure": {"cell": {"a": 8.361, "b": 3.92, "c": 19.244}, "sites": [["Y", "4c", -0.0006, 0.25, 0.0685], ["Y", "4c", 0.363, 0.25, 0.9499], ["Y", "4c", 0.3459, 0.25, 0.1439], ["Y", "4c", 0.4742, 0.25, 0.7178], ["Ni", "4c", 0.2619, 0.25, 0.5505], ["Te", "4c", 0.2282, 0.25, 0.3128]], "relaxed_in": "r²SCAN", "starting_structure": "a calculated one from the Alexandria database"}, "ground_state": {"method": "r²SCAN", "program": "our DFT code", "energy_above_hull_meV_per_atom": 36, "magnetic_order": "ferromagnetic"}, "run_times": {"this_property": ["Our DFT code, r²SCAN single point with Bader charges (24 atoms, 144 k-points, spin-polarised): 84 s on 16 vCPUs (AMD EPYC)."]}}